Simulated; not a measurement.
{"formula": "C2H7I3N2O2", "space_group": "P2_1/c", "property": "relaxed structure and formation energy", "method": {"name": "r²SCAN+rVV10", "program": "dft", "known_error": "On molecular and organic crystals with hydrogen in our tests, none with a Hubbard U, it put 14 formation energies 0.1 eV per atom below their measured enthalpies, and made volumes 5% too small, on average. Its competing phases and elements may have used any of our builds. Put on one zero, their energies agreed within 0.13 meV per atom in nine of ten, but about one magnetic run in fifty ended in another state."}, "notes": ["The values with spin–orbit coupling rest on a further run, with no atom moved. All the others leave it out.", "The hull is built from a list of measured and predicted phases of these elements, in the same method. Most of those were relaxed by a learned potential and then loosely by DFT, which in a few left the potential's cell as it was.", "The formation energy leaves out zero-point energy, which matters with so much hydrogen, and in our tests those of compounds rich in N–H bonds lay 0.06 to 0.19 eV per atom below their measured enthalpies.", "The cohesive energy is relative to free atoms, and not to free molecules.", "An organic compound can lie far above the hull and still keep, since its bonds change only over high barriers.", "The groups are judged by their atoms' distances, and leave out bonds to metals.", "A label such as C1 counts that element's sites, in the structure's order.", "The formation energy is relative to graphite, H₂ molecules, O₂ molecules, N₂ molecules and solid I₂.", "Our list of phases has no other structure of this formula, so none was compared.", "With spin–orbit coupling a gap in r²SCAN+rVV10 is usually too narrow, so it needn't be nearer the real one than the gap without."], "caution": "Some of these results are doubtful; see the notes after them.", "structure": {"cell": {"a": 9.731, "b": 8.828, "c": 12.433, "beta": 111.39}, "sites": [["C", "4e", 0.0245, 0.2304, 0.0012], ["C", "4e", 0.28, 0.2051, 0.0267], ["H", "4e", 0.041, 0.1469, 0.501], ["H", "4e", 0.1335, 0.0289, 0.0155], ["H", "4e", 0.2826, 0.1706, 0.5242], ["H", "4e", 0.2828, 0.731, 0.5339], ["H", "4e", 0.3977, 0.5857, 0.5457], ["H", "4e", 0.403, 0.7346, 0.4642], ["H", "4e", 0.4653, 0.7456, 0.1065], ["O", "4e", 0.0942, 0.6728, 0.5103], ["O", "4e", 0.3874, 0.1265, 0.0388], ["N", "4e", 0.1458, 0.1449, 0.015], ["N", "4e", 0.387, 0.702, 0.5379], ["I", "4e", 0.0756, 0.5096, 0.7867], ["I", "4e", 0.2353, 0.5073, 0.2365], ["I", "4e", 0.3898, 0.5229, 0.8089]], "relaxed_in": "r²SCAN+rVV10", "before_relaxation": {"source": "a measured one from the Crystallography Open Database", "space_group": "P2_1/c", "cell": {"a": 9.729, "b": 9.054, "c": 12.363, "beta": 110.4}, "sites": [["C", "4e", 0.0239, 0.2267, 0.0051], ["C", "4e", 0.2795, 0.2023, 0.0294], ["H", "4e", 0.03, 0.174, 0.51], ["H", "4e", 0.128, 0.047, 0.008], ["H", "4e", 0.287, 0.193, 0.527], ["H", "4e", 0.291, 0.728, 0.534], ["H", "4e", 0.391, 0.616, 0.562], ["H", "4e", 0.411, 0.731, 0.478], ["H", "4e", 0.44, 0.738, 0.114], ["O", "4e", 0.0946, 0.6713, 0.5072], ["O", "4e", 0.3862, 0.126, 0.0406], ["N", "4e", 0.1447, 0.1431, 0.017], ["N", "4e", 0.3931, 0.7038, 0.5464], ["I", "4e", 0.0697, 0.506, 0.7881], ["I", "4e", 0.2374, 0.513, 0.2361], ["I", "4e", 0.3838, 0.5229, 0.8146]]}}, "values": {"formation_energy_eV_per_atom": -0.495, "energy_above_hull_meV_per_atom": 97, "cohesive_energy_eV_per_atom": 3.71, "band_gap_eV": 1.65, "gap_is_direct": true, "least_direct_gap_eV": 1.65, "density_g_per_cm3": 3.15, "volume_Å3_per_atom": 15.54, "magnetic_order": "none", "formation_energy_with_spin_orbit_eV_per_atom": -0.493, "band_gap_with_spin_orbit_eV": 1.42, "least_direct_gap_with_spin_orbit_eV": 1.42, "covalent_groups_of_non_metals_per_formula_unit": {"C2H3NO2": 1, "NH4": 1, "I3": 1}, "dimensions_of_bonding": 0, "is_polar": false, "nearest_neighbours_Å": {"H–N": 1.02, "C–H": 1.1, "C–O": 1.22, "H–I": 2.76, "I–I": 2.94}, "neighbours": {"C1 and C2": "1 H at 1.10 Å, 1 O at 1.22 Å and 1 N at 1.36 to 1.37 Å (O–C–N 122°)", "H1 and H3": "1 C at 1.10 Å", "H2, H4 and H5": "1 N at 1.03 Å, facing 1 O at 1.82 to 1.88 Å (N–H···O 149 to 175°)", "H6 and H7": "1 N at 1.02 Å, facing 1 I at 2.76 to 2.85 Å (N–H···I 146°)", "O1 and O2": "1 C at 1.22 Å", "N1": "1 H at 1.03 Å and 2 C at 1.36 and 1.37 Å (C–N–C 123°)", "N2": "4 H (2 at 1.02 and 2 at 1.03 Å)", "I1": "2 I at 2.94 and 2.97 Å (179° apart)", "I2": "1 I at 2.94 Å", "I3": "1 H at 2.76 Å (bonded to another atom) and 1 I at 2.97 Å"}, "lowest_mixture_of_other_formulas": [{"formula": "NH4I", "space_group": "P4/nmm", "share_of_atoms": 0.422, "formation_energy_eV_per_atom": -0.499, "structure_is_from": "the Materials Project"}, {"formula": "NH4I3", "space_group": "Pnma", "share_of_atoms": 0.312, "formation_energy_eV_per_atom": -0.387, "structure_is_from": "the Materials Project"}, {"formula": "CO2", "space_group": "Pa-3", "share_of_atoms": 0.188, "formation_energy_eV_per_atom": -1.384, "structure_is_from": "the Materials Project"}, {"formula": "C", "share_of_atoms": 0.062}, {"formula": "N2", "space_group": "P4_2/mnm", "share_of_atoms": 0.016, "formation_energy_eV_per_atom": -0.047, "structure_is_from": "the Materials Project"}], "energy_above_that_mixture_meV_per_atom": 97}, "measured": ["Measured at 100 K: a = 9.729 Å, b = 9.054 Å, c = 12.363 Å and β = 110.40° (Nuss et al., Zeitschrift für Kristallographie - New Crystal Structures 225, 417, 2010; COD 8102736). The relaxed volume is 2.6% smaller. In the measured cell, the relaxed fractional coordinates put every atom but H within 0.11 Å of its measured place, and every H within 0.36 Å. A measured place of H is often rough, above all where it was found with X-rays, which hardly see H and put it too near the atom that it is bonded to.", "Measured: volume 15.95 Å³/atom (100 K, diffraction)."], "notes_on_the_results": {"notes": ["DFT reaches this structure both by itself and after a learned potential has taken the relaxation's first steps. No distortion of lower symmetry was looked for, except any that an order of spins or orbitals brings, so the crystal may be unstable against one.", "The strongest bonds, judged by their lengths, form separate C₂H₃O₂N, NH₄ and I₃ groups, and the shortest contact between those is H–O at 1.82 Å. That joins two of one kind of part, and not parts of different kinds. Between atoms other than H it is O–N at 2.76 Å.", "The relaxed crystal is itself among the listed phases, and the Materials Project or the COD lists a sample in its space group.", "No moments survive from a start with parallel spins.", "The band gap is direct, at the zone-boundary point k = (0.5, 0, 0). The valence bands are as high at the zone-boundary point k = (0.5, 0, −0.5), to within 0.01 eV. Here k is in the reciprocal axes of the conventional cell.", "Its band edges weren't searched for again with spin–orbit coupling, so its gap with that may be too wide.", "In our tests on crystals of molecules, so narrow a gap in r²SCAN+rVV10 was typically 25 to 40% narrower than HSE06's, which may itself be too narrow."]}, "run_times": {"relaxation_and_ground_state": ["The learned potential PET-MAD, first guess at the structure, which DFT may not use (64 atoms): 37 s on 4 vCPUs (AMD EPYC).", "r²SCAN+rVV10 single point, 3 runs (64 atoms): from 11 s (8 k-points) to 28 s (12 k-points, spin-polarised) on 16 vCPUs (Intel Xeon), summing to 66 s.", "r²SCAN+rVV10 relaxation, 4 runs (64 atoms): from 52 s (8 k-points, 9 steps) to 83 s (12 k-points, 12 steps) on 16 vCPUs (Intel Xeon), summing to 4.2 min.", "r²SCAN+rVV10 single point with band energies, 3 runs (64 atoms, 12 k-points): from 19 s (bands at 10 k-points) to 35 s (bands at 49 k-points) on 16 vCPUs (Intel Xeon), summing to 76 s.", "r²SCAN+rVV10+SOC single point with band energies (64 atoms, 8 k-points, bands at 15 k-points): 97 s on 16 vCPUs (Intel Xeon).", "Together these used 2.2 vCPU-hours."]}}